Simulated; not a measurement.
{"fragment": "Al(N(CH3)2)", "formula": "AlC2H6N", "face": "Al₃Ta(110)", "about": "Part of a network of reactions for the thermal atomic layer deposition of Al3Ta on itself. The slab was cut from the crystal at rev-vdW-DF2's lattice (a = 3.846, c = 8.550 Å), and is 8.1 Å thick, with its lowest 57% of atoms held and Al outermost. In rev-vdW-DF2 it had the lowest surface energy of 23 endings of 9 low-index faces that aren't polar, each in its smallest cell, at chemical potentials midway between those of the film's equilibria with its two neighbouring solids. In rev-vdW-DF2's tests of this slab with Cl, CO and an adatom, a finer k-mesh than the energies' moved an energy of adsorption by up to 0.01 eV (0.7%), a wider cell (where the site was the same) by 0.01 eV (0.6%), and more held layers by 0.04 eV (2.3%), where the percentages are of those energies' mean size.", "method": "Plane-wave PAW DFT. rev-vdW-DF2 made the structures and vibrations, from starts that learned potentials proposed, and r²SCAN+rVV10, optB88-vdW and RPBE are single points on those structures. optB88-vdW is close kin to rev-vdW-DF2, so their agreement shows little, and RPBE has no dispersion, so it binds large fragments too weakly. A star marks what is adsorbed. Each fragment is alone in its cell on a clean face, where a film that grows is crowded and rough. Energies are electronic, with no zero-point energy unless they say so. The slab is Al66Ta18, with its lowest 48 atoms held, in a cell of 1.40 nm² by 25 Å, with a dipole correction. Its k-mesh is 2×2 shifted for structures and 3×3 for energies, which are extrapolated from a Gaussian smearing of 0.2 eV. Each energy had a search for lower electronic states. rev-vdW-DF2's also tested for a magnet, and the other methods have spin only where it found one. Free molecules and solids were relaxed in rev-vdW-DF2 too, in cells and meshes of their own, and each method has one cutoff for them and the slab. Atoms count as bonded within 1.22 times the sum of their covalent radii plus 0.1 Å, and hollows of different stacking aren't told apart. Wavenumbers are with the slab held still, so by the reduced mass the stretch of a bond to one of its atoms is too low, by up to about half where that atom is much the lighter.", "search": "The learned potential PET-MAD relaxed 112 starts, which were made by docking it at random sites. It then tried 64 changes to the lowest. Another learned potential relaxed 144 more starts. DFT relaxed 5 of the proposed structures.", "known_errors": ["Against 9 binding energies of H, O and small molecules on Ru, Rh and Ir, derived from measurements, the mean absolute error was 0.33 eV (29% of the mean size) in rev-vdW-DF2, 0.49 (43%) in r²SCAN+rVV10, 0.33 (29%) in optB88-vdW and 0.29 (25%) in RPBE. In rev-vdW-DF2, all of them were too strong. RPBE's error is mostly that of NH₃ and two alkanes, which it binds too weakly or not at all. In rev-vdW-DF2, 7 differences between them of over 0.2 eV (0.61 on average) were 25% off, and 100% had the right sign. So rev-vdW-DF2 missed our pass mark (0.2 eV and 25%, with differences under 50% off and 85% right in sign). Trends between faces are barely tested. No measured case had a halogen, a precursor or a large ligand, or was on Mo or a compound.", "In all 26 whole reactions that were checked against tabulated enthalpies (of metal halides, carbonyls and RuO₄), all four methods put the way from the gaseous precursor to the film too far uphill, by a mean 1.6 to 1.9 eV a molecule (47% to 57% of the mean size). Their spread doesn't show this error, and how it's shared among the steps is unknown.", "A random 75 early fragments were searched again, about three times as hard and from another seed. In rev-vdW-DF2 that found a state over 0.1 eV lower (3% of a mean formation energy) in 6 of them, by at most 0.8 eV. The larger ones among them had had about 50 to 65 starts on PET-MAD, where later ones have 112."], "formation_energy_eV": {"reaction": "Al(solid) + 2 CH4(g) + NH3(g) → Al(N(CH3)2)* + 2.5 H2(g)", "rev-vdW-DF2": 1.22, "r²SCAN+rVV10": 1.5, "optB88-vdW": 1.1, "RPBE": 2.28, "range": "1.18 eV, 77% of their mean size (0.40 eV without RPBE)", "signs": "agree"}, "in_rev-vdW-DF2": {"bonded": "Al to 4 Al and 1 Ta; N to 1 Al", "bonds_to_the_slab_Å": {"Al1–Al(s)": [2.49, 2.74, 2.93, 2.95], "Al1–Ta(s)": [2.62], "N6–Al(s)": [2.11]}, "own_bonds_Å": {"Al1–N6": 1.96, "C2–N6": 1.48, "N6–C7": 1.48}, "bader_charge_e": "not given, as its basins were doubtful", "work_function_eV": {"clean": 4.01, "with_it": 3.57}, "d_band_centre_of_the_bonded_atoms_when_clean_eV": 0.47, "largest_move_of_a_slab_atom_Å": 0.63, "wavenumbers_cm-1": "82 108 118 179 203 237 249 262 279 342 412 515 884 1018 1073 1093 1133 1201 1381 1408 1415 1435 1438 1454 2888 2893 2951 2952 2959 2981", "poses_and_their_eV_above_it_on_the_structures_mesh": [["Al to 4 Al and 1 Ta; N to 1 Al", 0.0], ["Al to 5 Al; N to 1 Al", 0.08], ["Al to 3 Al and 1 Ta; N to 1 Al", 0.11], ["Al to 4 Al and 1 Ta", 0.32]], "structure_Å": "Al1 0.00 0.00 1.14; C2 -1.84 -1.52 2.82; H3 -2.57 -0.96 2.22; H4 -2.24 -2.52 3.03; H5 -1.70 -0.98 3.78; N6 -0.55 -1.62 2.09; C7 0.44 -2.28 2.97; H8 1.43 -2.32 2.48; H9 0.55 -1.73 3.92; H10 0.13 -3.32 3.19; Ta(s) 0.79 -0.38 -1.33; Al(s) -1.95 -0.27 -1.06; Al(s) -0.77 2.26 0.43; Al(s) 2.00 1.80 0.00; Al(s) -0.65 -2.47 0.16"}, "run_times": ["a search for a fragment's poses with the learned potential PET-MAD (94 atoms): 569 s on 16 vCPUs (AMD EPYC).", "relaxations with a learned potential, and not DFT (94 atoms): 25 s on one shared H100.", "rev-vdW-DF2 relaxation of a slab, 6 runs (84 to 94 atoms): 35 to 596 s each on 16 vCPUs (AMD EPYC, Intel Xeon).", "rev-vdW-DF2 single point on a slab, with a search for lower electronic states, 4 runs (84 to 94 atoms): 18 to 613 s each on 16 vCPUs (AMD EPYC, Intel Xeon).", "r²SCAN+rVV10 single point on a slab, with a search for lower electronic states, 2 runs (84 to 94 atoms): 126 to 145 s each on 16 vCPUs (AMD EPYC).", "optB88-vdW single point on a slab, with a search for lower electronic states, 2 runs (84 to 94 atoms): 29 to 51 s each on 16 vCPUs (AMD EPYC).", "RPBE single point on a slab, with a search for lower electronic states, 2 runs (84 to 94 atoms): 28 to 38 s each on 16 vCPUs (AMD EPYC).", "rev-vdW-DF2 force constants of an adsorbate by finite differences in the DFT code, 2 runs (94 atoms): 429 to 1,167 s each on 16 vCPUs (AMD EPYC, Intel Xeon)."]}